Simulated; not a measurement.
{"formula": "Tl2UZr2Se6", "space_group": "C2/m", "property": "electric field gradients and quadrupole couplings", "method": {"name": "r²SCAN+rVV10", "program": "dft", "known_error": "In our tests on 74 crystals, none a known magnet or with a U, 83 quadrupole couplings lay typically 10% from the measured ones, but small ones can be far off, and in four salts with nearly degenerate d orbitals Fe's Mössbauer splittings were mostly 1.6 to 3 times too large."}, "notes": ["The gradients are for atoms at rest. Vzz is the tensor's principal value of largest size. A coupling is the size of eQVzz/h, for the isotope's tabulated quadrupole moment Q (Stone, IAEA, INDC(NDS)-0833, 2021). A site's number counts its element's sites in the structure's order.", "Spin–orbit coupling is left out, which can move the gradients at and beside Tl and U. In our tests it moved some heavy elements' by next to nothing, and Bi's in Bi₂Se₃ by over half.", "We haven't compared a gradient at Tl with measurement, so the known error doesn't cover it.", "The gradients are those of the magnetic state, whose order, uneven filling of the orbitals or slight distortion can give a site a gradient or an asymmetry that the structure's symmetry forbids. Where it makes a site's atoms differ, the largest is given. An NQR line leaves out the hyperfine field of that order, which would split it.", "The remaining notes are on the crystal's structure and ground state.", "A partly filled 5f shell has several states in r²SCAN, and a calculation can end in one that is up to 0.1 eV per atom above the lowest, with another gap and another ranking of the magnetic orders. In our tests, r²SCAN's volumes for metals with moments on uranium ran from 4% too small to 7% too large.", "DFT can miss strong correlation in the 5f bands of uranium, so the real states at the Fermi level may be quite different.", "r²SCAN+rVV10 can give a metal moments that are too large, or that the real one lacks, and can choose the wrong order."], "caution": "Some of these results are doubtful; see the notes after them.", "values": {"sites": {"Tl": {"Vzz_1e21_V_per_m2": -7.31, "asymmetry": 0.17}, "U": {"Vzz_1e21_V_per_m2": null}, "Zr": {"Vzz_1e21_V_per_m2": -2.2, "asymmetry": 0.28, "Vzz_axis": "at 51° to its shortest bond (to Se)", "isotope": "91Zr", "quadrupole_coupling_size_MHz": 9.37, "highest_NQR_line_MHz": 2.77}, "Se1": {"Vzz_1e21_V_per_m2": -6.04, "asymmetry": 0.51}, "Se2": {"Vzz_1e21_V_per_m2": 3.67, "asymmetry": 0.48}}}, "structure": {"cell": {"a": 6.774, "b": 11.781, "c": 8.149, "beta": 105.41}, "sites": [["Tl", "4g", 0, 0.1597, 0], ["U", "2c", 0, 0, 0.5], ["Zr", "4h", 0, 0.3329, 0.5], ["Se", "4i", 0.2884, 0, 0.2943], ["Se", "8j", 0.241, 0.1754, 0.7055]], "relaxed_in": "r²SCAN+rVV10", "starting_structure": "a calculated one from the Alexandria database"}, "ground_state": {"method": "r²SCAN+rVV10", "program": "dft", "energy_above_hull_meV_per_atom": 39, "magnetic_order": "ferromagnetic", "kind_of_order_is_decided_in_this_method": false}, "notes_on_the_results": {"notes": ["In 10²¹ V/m², Vzz comes out as +3.45 (asymmetry 0.99) at U. That isn't given as a value, since the f shell may be partly filled, and this calculation can't be relied on for which of its orbitals are filled.", "At Tl, Se1 and Se2, a coarser mesh of k-points may change the gradient by up to a quarter, or by 0.04 × 10²¹ V/m² where it is small.", "Where the asymmetry is near 1, Vzz's sign and axis say little.", "The remaining notes are on the crystal's structure and ground state.", "The ground state's moments on uranium are the spins alone, without the orbital moments that spin–orbit coupling brings. The real moments on uranium, and their order, may be quite different, and in many such metals they vanish.", "The magnetic order is undecided, since the lowest states are too close to rank with confidence."]}, "run_times": {"this_property": ["r²SCAN+rVV10 single point with electric field gradients, 2 runs (11 atoms, spin-polarised): 2.5 min (360 k-points) and 3.0 min (640 k-points) on 16 vCPUs (Intel Xeon)."]}}